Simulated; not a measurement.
{"material": "amorphous SiO₂/largely crystalline HfO₂ with an oxide layer of 50% B and 50% V", "family": "dipole layers between amorphous silica and largely crystalline hafnia", "design": {"dopant": "B", "codopant": "V", "share": 50}, "added_cations_1e14_per_cm2": {"B": 3.63, "V": 3.63}, "method": "Learned potentials made this structure. NEP89 quenched the two films, and PET-MAD relaxed them, and then, with every mass set to 25 u, melted the middle of the stack at 5000 K, held it at 3200 K for 4.5 ps, cooled it to 1400 K in 9 ps and then to 100 K, and relaxed it. r²SCAN at 500 eV (PAW, Γ point, dipole correction) then relaxed it for up to 12 steps, towards 0.12 eV/Å. Atoms tagged 0 stayed where the potentials put them, and those tagged 2 moved as one body. The undoped stacks' and crystalline oxides' values were calculated beforehand in the DFT code, with the same PAW files. A threshold shift is the vacuum step of a blank, which is the same stack with a layer of HfO₂, less this stack's.", "check_against_measurements": "This method missed its check: for six elements, differences between mean shifts were 0.32 V off, where 0.25 was allowed and predicting no change gives 0.44. That supports a large change's direction, and not its size. The other quantities are unchecked. No measured shift was compared for B. No measured shift was compared for V.", "limits": "There is no silicon channel, gate metal or fixed charge, and the layer was put at the interface by hand. The potentials have no explicit long-range electrostatics. PET-MAD's energies favour large dipoles more than r²SCAN's do, so it probably exaggerates differences between layers. The slab's free faces can set its gap. The melt's height is fixed by an assumed volume for each oxide, which the added thickness mostly repeats.", "note": "This is one small glass. Its step scatters from glass to glass by 0.6 to 1.2 V, depending on the layer, so only the mean of many is a prediction. A state's shares are as the DFT code divides it among the atoms, and another division would give other shares.", "zero_of_the_shifts": "The blank only adds HfO₂ to HfO₂, which should shift nothing, yet its vacuum step lies 0.26 ± 0.05 V from that of the stack with no layer, for an unknown cause. So the zero of these shifts is unsure by about that much, and those from the blank were mostly more negative than the measured ones. This layer's mean shift is negative from the blank and positive from the stack with no layer, so the calculation doesn't show which way it moves a threshold.", "threshold_shift_of_all_cells_V": {"mean": -0.164, "standard_error": 0.074, "cells": 119, "mean_from_the_stack_with_no_layer": 0.111}, "r2SCAN": {"vacuum_step_hafnia_less_silica_eV": -2.032, "slab_gap_eV": 2.436, "highest_filled_state_shares": {"O": 0.97, "Si": 0.03, "Hf": 0.0, "V": 0.0, "B": 0.0}, "lowest_empty_state_shares": {"O": 0.26, "Si": 0.0, "Hf": 0.01, "V": 0.71, "B": 0.02}, "threshold_shift_V": 0.977, "largest_force_left_eV_per_angstrom": 0.112, "dopants": {"B": {"effective_coordination_number": 2.71, "oxygen_bond_angstrom": 1.34, "share_of_its_oxygens_on_Si": 0.27, "share_of_its_oxygens_on_Hf": 0.27}, "V": {"effective_coordination_number": 3.67, "oxygen_bond_angstrom": 1.718, "share_of_its_oxygens_on_Si": 0.07, "share_of_its_oxygens_on_Hf": 0.43}}, "Si_O_Si_bridges": 46, "oxygens_on_one_Si": 4, "O_O_bonds": 0}, "structure_from_the_learned_potentials": {"cell_angstrom": [10.5, 10.5, 29.0], "elements": "O Si O O O Si Si Si Si O O Si O O Si O O Si O O O Si O O O O O Si Si Si O O O O O Si O Si O Si O O O Si Si O O O Si Si O O Si O Si O O O O O O Si O O Si O O O O O O Si Hf O O Hf O Hf O Hf O O Hf O Hf O O O O O Hf Hf Hf O O Hf O O O Hf O Hf O Hf O O O O Hf Hf Hf Hf O Hf O O O Hf O O O O O Hf O Hf O O O O Hf O O O O Hf O O O O O Hf O O V O V O O O O O O B O B O O V B O O O B O O V O", "tags": "000101101000011110101101111000110100010111000001100111101000011001010111222211211122221111112221221122221111221112222112212122111112211121222211111111111111111111111111", "positions_angstrom": [[9.705, 2.914, 5.085], [5.353, 4.503, 6.496], [2.316, 9.972, 5.61], [6.288, 2.74, 9.661], [0.91, 6.389, 7.425], [9.775, 6.312, 12.517], [5.751, 0.167, 11.501], [0.956, 6.766, 5.826], [1.955, 7.238, 11.387], [6.154, 0.969, 7.691], [7.594, 1.298, 5.523], [10.492, 2.656, 8.235], [0.578, 3.699, 7.14], [8.12, 8.603, 10.135], [4.854, 3.352, 9.239], [1.652, 7.329, 9.797], [2.494, 10.22, 9.911], [9.18, 1.547, 5.861], [5.54, 10.309, 9.922], [6.654, 5.392, 6.116], [1.61, 3.426, 11.352], [2.755, 10.084, 11.527], [1.204, 1.643, 8.613], [1.438, 0.265, 12.203], [8.481, 7.32, 12.372], [6.563, 1.608, 11.712], [9.947, 4.771, 11.958], [7.882, 5.614, 7.122], [3.874, 9.891, 6.146], [2.011, 6.292, 8.611], [0.529, 7.236, 12.117], [6.706, 6.219, 10.026], [5.508, 2.968, 5.979], [2.724, 5.836, 11.674], [10.183, 0.298, 5.512], [0.75, 9.684, 6.075], [4.953, 0.424, 5.443], [7.934, 7.182, 9.423], [9.308, 1.839, 7.46], [2.676, 4.488, 10.776], [10.422, 10.484, 10.08], [4.181, 3.948, 10.594], [0.666, 5.363, 5.003], [6.073, 1.426, 6.125], [3.725, 6.947, 6.308], [9.153, 5.271, 6.277], [5.13, 4.514, 8.117], [2.172, 4.832, 9.257], [10.478, 3.401, 11.237], [10.303, 4.247, 5.818], [4.221, 5.457, 5.851], [10.029, 3.361, 9.642], [1.158, 0.08, 9.025], [9.268, 9.912, 12.253], [7.772, 4.93, 9.932], [3.804, 10.355, 7.71], [9.983, 1.981, 11.867], [2.442, 7.147, 5.372], [4.506, 8.368, 6.071], [0.769, 9.697, 7.708], [0.193, 8.203, 5.609], [8.153, 8.823, 11.781], [6.69, 9.493, 12.14], [7.91, 7.113, 7.772], [4.909, 0.551, 8.66], [2.822, 8.497, 11.877], [7.689, 4.542, 8.343], [4.087, 1.977, 8.893], [3.37, 6.848, 7.905], [4.192, 0.212, 12.025], [9.047, 6.032, 9.927], [10.401, 0.411, 11.651], [0.874, 6.481, 23.559], [0.865, 2.479, 21.99], [0.873, 5.004, 22.175], [4.371, 1.227, 23.571], [2.735, 1.033, 19.989], [2.532, 10.063, 18.508], [2.623, 5.331, 23.991], [0.907, 2.174, 19.889], [4.345, 8.938, 18.425], [0.9, 6.055, 18.483], [6.121, 3.891, 22.465], [6.123, 0.079, 23.997], [0.87, 1.224, 23.57], [7.869, 10.258, 22.176], [0.851, 0.789, 18.396], [2.642, 3.577, 20.35], [0.809, 8.784, 18.361], [0.971, 7.259, 15.891], [5.992, 4.802, 18.575], [4.364, 2.201, 19.871], [7.872, 6.48, 23.561], [4.368, 7.728, 21.983], [0.871, 10.259, 22.169], [9.782, 4.774, 18.597], [2.62, 2.521, 23.945], [7.867, 2.481, 21.985], [4.387, 1.059, 17.915], [9.682, 10.089, 18.708], [6.124, 7.77, 23.938], [7.871, 1.229, 23.569], [4.372, 10.256, 22.182], [2.621, 3.889, 22.469], [9.665, 3.578, 20.335], [9.53, 1.073, 20.111], [2.558, 8.856, 20.26], [1.434, 4.308, 14.661], [6.121, 9.142, 22.466], [9.62, 9.145, 22.455], [6.051, 10.023, 18.458], [2.596, 4.937, 18.688], [2.33, 5.051, 16.606], [4.372, 6.475, 23.566], [2.615, 7.773, 23.936], [9.614, 2.525, 23.947], [7.867, 7.73, 21.976], [0.864, 7.459, 19.897], [2.656, 6.35, 20.193], [9.622, 5.336, 23.989], [4.371, 5.004, 22.176], [7.379, 6.348, 17.786], [9.622, 7.776, 23.926], [4.371, 7.464, 19.863], [4.368, 2.477, 21.986], [2.62, 9.142, 22.461], [8.213, 1.118, 17.898], [9.788, 9.997, 16.495], [9.404, 6.328, 19.866], [6.076, 8.846, 20.312], [7.79, 7.535, 19.885], [9.623, 0.081, 23.987], [6.122, 5.329, 23.989], [9.652, 8.828, 20.351], [2.284, 9.818, 16.448], [7.915, 2.319, 19.828], [2.617, 0.079, 23.99], [6.183, 6.282, 20.032], [7.871, 5.008, 22.174], [0.874, 7.73, 21.972], [6.118, 2.522, 23.94], [9.62, 3.893, 22.47], [6.052, 3.601, 20.274], [7.461, 0.881, 15.017], [4.603, 2.359, 16.551], [6.243, 9.953, 16.474], [8.783, 0.975, 16.201], [0.759, 9.384, 14.354], [5.881, 3.406, 16.625], [9.695, 2.185, 15.802], [4.362, 6.052, 18.332], [7.549, 7.248, 15.424], [4.222, 3.536, 18.363], [6.835, 2.681, 10.898], [0.91, 3.54, 18.442], [7.484, 6.82, 16.563], [7.899, 3.845, 18.486], [5.136, 1.209, 15.351], [0.859, 9.07, 15.885], [6.28, 0.436, 15.579], [3.173, 2.984, 15.759], [7.869, 9.01, 18.488], [7.643, 3.794, 11.13], [2.348, 4.094, 15.663], [6.203, 1.106, 19.76], [9.857, 5.058, 16.54], [0.456, 5.658, 15.437], [9.923, 6.014, 14.123]]}, "structure_after_r2SCAN": {"cell_angstrom": [10.5, 10.5, 29.0], "elements": "O Si O O O Si Si Si Si O O Si O O Si O O Si O O O Si O O O O O Si Si Si O O O O O Si O Si O Si O O O Si Si O O O Si Si O O Si O Si O O O O O O Si O O Si O O O O O O Si Hf O O Hf O Hf O Hf O O Hf O Hf O O O O O Hf Hf Hf O O Hf O O O Hf O Hf O Hf O O O O Hf Hf Hf Hf O Hf O O O Hf O O O O O Hf O Hf O O O O Hf O O O O Hf O O O O O Hf O O V O V O O O O O O B O B O O V B O O O B O O V O", "tags": "000101101000011110101101111000110100010111000001100111101000011001010111222211211122221111112221221122221111221112222112212122111112211121222211111111111111111111111111", "positions_angstrom": [[9.705, 2.914, 5.085], [5.353, 4.503, 6.496], [2.316, 9.972, 5.61], [6.296, 2.742, 9.658], [0.91, 6.389, 7.425], [9.757, 6.273, 12.618], [5.748, 0.149, 11.499], [0.956, 6.766, 5.826], [1.935, 7.191, 11.423], [6.154, 0.969, 7.691], [7.594, 1.298, 5.523], [10.492, 2.656, 8.235], [0.578, 3.699, 7.14], [8.144, 8.59, 10.135], [4.862, 3.347, 9.234], [1.6, 7.281, 9.834], [2.487, 10.219, 9.925], [9.18, 1.547, 5.861], [5.534, 10.303, 9.921], [6.654, 5.392, 6.116], [1.615, 3.421, 11.344], [2.75, 10.048, 11.536], [1.204, 1.643, 8.613], [1.428, 0.19, 12.244], [8.496, 7.316, 12.382], [6.551, 1.595, 11.705], [9.944, 4.749, 12.011], [7.882, 5.614, 7.122], [3.874, 9.891, 6.146], [2.011, 6.292, 8.611], [0.565, 7.152, 12.27], [6.728, 6.214, 10.036], [5.508, 2.968, 5.979], [2.744, 5.809, 11.672], [10.183, 0.298, 5.512], [0.75, 9.684, 6.075], [4.953, 0.424, 5.443], [7.955, 7.168, 9.423], [9.308, 1.839, 7.46], [2.69, 4.474, 10.761], [10.428, 10.487, 10.09], [4.194, 3.931, 10.594], [0.666, 5.363, 5.003], [6.073, 1.426, 6.125], [3.725, 6.947, 6.308], [9.153, 5.271, 6.277], [5.13, 4.514, 8.117], [2.194, 4.826, 9.244], [10.484, 3.395, 11.253], [10.303, 4.247, 5.818], [4.221, 5.457, 5.851], [10.03, 3.354, 9.655], [1.155, 0.08, 9.028], [9.268, 9.901, 12.251], [7.787, 4.922, 9.933], [3.804, 10.355, 7.71], [10.01, 1.969, 11.887], [2.442, 7.147, 5.372], [4.506, 8.368, 6.071], [0.769, 9.697, 7.708], [0.193, 8.203, 5.609], [8.161, 8.811, 11.774], [6.694, 9.473, 12.125], [7.91, 7.113, 7.772], [4.909, 0.551, 8.66], [2.81, 8.461, 11.876], [7.689, 4.542, 8.343], [4.09, 1.974, 8.896], [3.37, 6.848, 7.905], [4.192, 0.174, 12.033], [9.067, 6.014, 9.918], [10.409, 0.398, 11.665], [0.356, 6.441, 23.92], [0.348, 2.439, 22.352], [0.356, 4.964, 22.536], [3.854, 1.187, 23.932], [2.251, 1.024, 20.338], [2.008, 10.04, 18.88], [2.106, 5.291, 24.352], [0.405, 2.178, 20.247], [3.826, 8.934, 18.78], [0.391, 6.057, 18.825], [5.604, 3.851, 22.826], [5.606, 0.039, 24.358], [0.352, 1.184, 23.932], [7.352, 10.218, 22.538], [0.35, 0.791, 18.778], [2.127, 3.564, 20.702], [0.299, 8.782, 18.738], [0.487, 7.313, 16.16], [5.495, 4.815, 18.902], [3.873, 2.198, 20.222], [7.355, 6.44, 23.922], [3.851, 7.688, 22.344], [0.354, 10.219, 22.53], [9.284, 4.776, 18.878], [2.103, 2.481, 24.306], [7.349, 2.441, 22.346], [3.946, 1.096, 18.277], [9.18, 10.095, 19.069], [5.607, 7.73, 24.3], [7.354, 1.189, 23.93], [3.855, 10.216, 22.543], [2.104, 3.849, 22.83], [9.171, 3.582, 20.67], [9.02, 1.059, 20.492], [2.044, 8.836, 20.63], [1.069, 4.363, 14.933], [5.604, 9.102, 22.828], [9.103, 9.105, 22.816], [5.518, 10.034, 18.817], [2.081, 4.936, 19.037], [1.804, 5.088, 16.944], [3.855, 6.435, 23.927], [2.098, 7.733, 24.297], [9.097, 2.485, 24.308], [7.35, 7.69, 22.337], [0.334, 7.443, 20.252], [2.134, 6.337, 20.545], [9.105, 5.296, 24.35], [3.854, 4.964, 22.537], [6.852, 6.403, 18.096], [9.105, 7.736, 24.287], [3.856, 7.45, 20.219], [3.851, 2.437, 22.347], [2.103, 9.102, 22.822], [7.822, 1.211, 18.237], [9.344, 10.015, 16.843], [8.873, 6.324, 20.16], [5.548, 8.84, 20.672], [7.277, 7.546, 20.241], [9.106, 0.041, 24.348], [5.604, 5.289, 24.35], [9.135, 8.812, 20.713], [1.784, 9.84, 16.827], [7.434, 2.334, 20.18], [2.1, 0.039, 24.351], [5.681, 6.29, 20.373], [7.354, 4.968, 22.535], [0.356, 7.69, 22.333], [5.601, 2.482, 24.301], [9.102, 3.853, 22.831], [5.538, 3.604, 20.617], [7.04, 0.968, 15.396], [4.14, 2.442, 16.95], [5.811, 10.029, 16.849], [8.387, 1.024, 16.548], [0.358, 9.532, 14.65], [5.404, 3.526, 17.03], [9.351, 2.191, 16.133], [3.844, 6.048, 18.696], [7.638, 7.51, 15.959], [3.697, 3.529, 18.705], [6.836, 2.67, 10.896], [0.398, 3.532, 18.778], [7.229, 6.966, 16.972], [7.4, 3.884, 18.845], [4.73, 1.314, 15.754], [0.381, 9.126, 16.164], [5.857, 0.529, 15.968], [2.731, 3.04, 16.128], [7.356, 9.057, 18.869], [7.65, 3.781, 11.13], [1.905, 4.142, 15.986], [5.733, 1.106, 20.114], [9.406, 5.09, 16.794], [0.036, 5.692, 15.711], [9.687, 5.986, 14.239]]}, "run_times": ["melt and quench of 2 cells with the learned potential PET-MAD, 64 runs (168 atoms): 3,073 to 8,856 s each on 4 vCPUs (AMD EPYC, Intel Xeon).", "r²SCAN relaxation, 128 runs (168 atoms): 133 to 904 s each on 16 vCPUs (AMD EPYC, Intel Xeon).", "HSE06 single point, 4 runs (168 atoms): 426 to 1,150 s each on 16 vCPUs (AMD EPYC, Intel Xeon)."]}